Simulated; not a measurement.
{"formula": "MgNiPt2O6", "space_group": "Cmmm", "property": "refractive index and optical absorption", "method": {"name": "r²SCAN+U by independent particles, moved to HSE06's gap, without excitons, local fields, phonons or spin–orbit coupling", "program": "dft"}, "notes": ["If p, d or f levels of Pt form a band edge, spin–orbit coupling mixes them, which can brighten a weak or forbidden transition, though not one that parity forbids, and can shrink the spread between polarisations.", "The onsets share the error of HSE06's gap. In our tests on eight compounds of Cr, Fe, Co or Ni without moments, HSE06's gap was always wider than the measured one, by 0.5 to 2.3 eV, about as much as it lay above plain r²SCAN's.", "Coordinates of k are in the reciprocal axes of the conventional cell.", "The remaining notes are on the crystal's structure and ground state.", "In a compound of low-spin Fe, Co or Ni without moments, the gap in r²SCAN+U can be too wide as well as too narrow."], "caution": "Some of these results are doubtful; see the notes after them.", "values": {"refractive_index_at_long_wavelengths": 2.58, "electronic_permittivity": 6.66, "refractive_index_at_589_nm": 2.76, "refractive_index_at_589_nm_by_polarisation": {"along a": 2.66, "along b": 2.76, "along c": 2.84}, "birefringence_at_long_wavelengths": 0.126, "birefringence_at_589_nm": 0.18, "abbe_number": 11, "onset_of_direct_absorption_at_1_per_μm_eV": 3.0, "onset_above_band_gap_eV": 0.31, "onset_of_direct_absorption_at_10_per_μm_eV": 3.37, "direct_absorption_at_589_nm_per_μm": 0, "efficiency_of_an_ideal_solar_cell_0.5_μm_thick_by_direct_absorption_percent": 4.7}, "structure": {"cell": {"a": 6.905, "b": 9.739, "c": 3.148}, "sites": [["Mg", "2a", 0, 0, 0], ["Ni", "2b", 0.5, 0, 0], ["Pt", "4f", 0.25, 0.25, 0.5], ["O", "4j", 0, 0.1436, 0.5], ["O", "8p", 0.1988, 0.3744, 0]], "relaxed_in": "r²SCAN+U (U = 2.4 eV on Ni)", "starting_structure": "a calculated one, made by putting other elements into a structure from the Materials Project or the Crystallography Open Database and relaxing it with the learned potential PET-OMat"}, "ground_state": {"method": "r²SCAN+U", "program": "dft", "energy_above_hull_meV_per_atom": 16, "magnetic_order": "none"}, "notes_on_the_results": {"notes": ["The shift to HSE06's gap, of 1.22 eV, is probably set by d or f levels. It would then be false for the other transitions, and this spectrum far from the real one.", "Every transition is moved up by 1.22 eV, which makes the least direct gap 2.78 eV, as in HSE06. The band gap in HSE06 is 2.68 eV, and without phonons nothing is absorbed between the two.", "The transition across r²SCAN+U's least direct gap, at a point near k = (0, 0.74, 0.5), is forbidden or nearly so: its Kane energy 2|p|²/m is under 0.01 eV. No transition at that point up to 3.0 eV higher has a mean Kane energy of 1 eV.", "Some polarisation reaches 1 per μm at 2.92 eV, and at 3.31 eV all of them do, a spread of 0.38 eV. By axis, it is first reached at 3.31 eV along a, 2.98 eV along b and 2.92 eV along c.", "Up to 10 eV, the mean ε₂, smoothed, has a peak of 8.6 at 4.8 eV.", "Sunlight (AM1.5G) offers 4.1 mA/cm² above the band gap of 2.68 eV, of which a film 500 nm thick on a mirror, with no reflection at its front, absorbs 2.2 by direct transitions. With only the radiative loss of a perfect absorber with that gap, a film's efficiency would be 4.7%.", "If this gap lies between the filled and the empty d levels of Ni, HSE06 may overstate it, since in pyrite it sets such levels over 1 eV farther apart than GW does (Zhang and Jiang, 2021, Front. Chem. 9, 747972). The onsets would then be too high, and the index too low."], "on_the_method": {"known_error": "In our test on pyrite, in which so large a shift was set by d levels, this method put the edge of absorption over 1 eV too high."}}, "run_times": {"this_property": ["HSE06 single point with band energies (10 atoms, 105 k-points, bands at 7 k-points): 15 s on 16 vCPUs (AMD EPYC).", "r²SCAN+U single point with independent-particle optics, 2 runs (10 atoms, 384 k-points): 31 s (1 k-point for the optics, 29 empty bands) and 5.4 min (41 empty bands) on 4 vCPUs (AMD EPYC).", "Together these used 28 vCPU-minutes."]}}